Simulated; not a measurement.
{"formula": "Cs3Na2NpCl9", "space_group": "P-3m1", "property": "magnetic ground state among collinear orders", "method": {"name": "r²SCAN+rVV10", "program": "dft", "known_error": "On compounds of Ce, Yb and the actinides in our tests, it told rightly whether a magnet has a net moment or is an antiferromagnet in 29 of 41, and gave moments to 30 of 43 that have no magnetic order."}, "notes": ["The moments are spins alone, and a site's is that within a sphere whose radius is about 0.4 of its atom's shortest bond.", "The values with spin–orbit coupling rest on a further run, with no atom moved and the spins started along c. All the others leave it out. A small change in an actinide's spin doesn't show that the coupling matters little.", "A partly filled 5f shell has several states in r²SCAN, and a calculation can end in one that is up to 0.1 eV per atom above the lowest, with another gap and another ranking of the magnetic orders.", "The moments on neptunium are the spins alone, without the orbital moment, which opposes the spin and is usually as large or larger. The real moments on neptunium, and their order, may be quite different, or they may vanish.", "r²SCAN puts the filled 5f levels of neptunium too high and the empty ones too low, so the real gap may be much wider than r²SCAN's, as it was by 1.5 to 2 eV in our tests of three dioxides."], "caution": "Some of these results are doubtful; see the notes after them.", "structure": {"cell": {"a": 7.543, "c": 9.382}, "sites": [["Cs", "1a", 0, 0, 0], ["Cs", "2d", "1/3", "2/3", 0.285], ["Na", "2d", "1/3", "2/3", 0.8486], ["Np", "1b", 0, 0, 0.5], ["Cl", "3e", 0.5, 0, 0], ["Cl", "6i", 0.1636, 0.8364, 0.6579]], "relaxed_in": "r²SCAN+rVV10", "starting_structure": "a calculated one from the Alexandria database"}, "values": {"magnetic_order": "ferromagnetic", "kind_of_order_is_decided_in_this_method": false, "net_moment_μB_per_formula_unit": 3.0, "magnetisation_T": 0.076, "site_moments_μB": {"Np": 2.85}, "with_spin_orbit": {"sizes_of_spin_moments_μB": {"Np": 2.71}, "net_spin_moment_μB_per_formula_unit": 2.87}, "without_it_on_the_same_k_points": {"sizes_of_spin_moments_μB": {"Np": 2.85}, "net_spin_moment_μB_per_formula_unit": 3.0}}, "ground_state": {"method": "r²SCAN+rVV10", "program": "dft", "energy_above_hull_meV_per_atom": 34}, "notes_on_the_results": {"notes": ["The lowest orders that were compared lie within 1 meV per magnetic atom of each other, so in this method the crystal would order only below about 10 K, if at all, unless other pairs of spins couple more strongly.", "The magnetic order is undecided, since the lowest states are too close to rank with confidence. One of them has opposed spins and no net moment, and the values are for another.", "This is the lowest state found from six collinear starts. With the full k-points, and relaxed only where that promised a gain, the best other state, in which the share of Np–Np pairs that are opposed is 2/3 at 7.54 Å and none at 9.38 Å, lies within 0.1 meV per Np of it."]}}